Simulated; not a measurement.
{"formula": "AlSiTe", "space_group": "R-3m", "property": "relaxed structure and formation energy", "method": {"name": "r²SCAN+rVV10", "program": "dft", "known_error": "On layered crystals in our tests, it missed measured formation enthalpies by 0.08 eV per atom and volumes by 1.9% on average. Its competing phases and elements may have used any of our builds. Put on one zero, their energies agreed within 0.13 meV per atom in nine of ten, but about one magnetic run in fifty ended in another state."}, "notes": ["The values with spin–orbit coupling rest on a further run, with no atom moved. All the others leave it out.", "The hull is built from a list of measured and predicted phases of these elements, in the same method. Most of those were relaxed by a learned potential and then loosely by DFT, which in a few left the potential's cell as it was.", "The formation energy is relative to fcc Al, diamond Si and trigonal Te.", "Our list of phases has no other structure of this formula, so none was compared.", "Without spin–orbit coupling, a narrow gap in r²SCAN+rVV10 of a compound of Sb, Te, Hg or Tl can be too wide as well as too narrow."], "structure": {"cell": {"a": 3.993, "c": 35.346}, "sites": [["Al", "6c", 0, 0, 0.2458], ["Si", "6c", 0, 0, 0.177], ["Te", "6c", 0, 0, 0.3842]], "relaxed_in": "r²SCAN+rVV10", "before_relaxation": {"source": "a calculated one, made by putting other elements into a structure from the Materials Project or the Crystallography Open Database and relaxing it with the learned potential PET-OMat", "space_group": "R-3m", "cell": {"a": 4.035, "c": 37.975}, "sites": [["Al", "6c", 0, 0, 0.2408], ["Si", "6c", 0, 0, 0.1762], ["Te", "6c", 0, 0, 0.3918]]}}, "values": {"formation_energy_eV_per_atom": -0.294, "energy_above_hull_meV_per_atom": 0, "cohesive_energy_eV_per_atom": 3.98, "band_gap_eV": 1.14, "gap_is_direct": false, "least_direct_gap_eV": 1.57, "density_g_per_cm3": 3.73, "volume_Å3_per_atom": 27.12, "magnetic_order": "none", "formation_energy_with_spin_orbit_eV_per_atom": -0.288, "band_gap_with_spin_orbit_eV": 1.09, "least_direct_gap_with_spin_orbit_eV": 1.53, "dimensions_of_bonding": 2, "is_polar": false, "nearest_neighbours_Å": {"Si–Si": 2.42, "Al–Si": 2.43, "Al–Te": 2.64}, "neighbours": {"Al": "1 Si at 2.43 Å and 3 Te at 2.64 Å [AlSiTe₃ tetrahedron, angles 98 to 119°]", "Si": "3 Si at 2.42 Å and 1 Al at 2.43 Å", "Te": "3 Al at 2.64 Å [TeAl₃ trigonal pyramid]"}, "shortest_distances_of_other_pairs_Å": {"Al–Al": 3.99}, "lowest_mixture_of_other_formulas": [{"formula": "Al7Te10", "space_group": "R32", "share_of_atoms": 0.567, "formation_energy_eV_per_atom": -0.52, "structure_is_from": "the Materials Project"}, {"formula": "Si", "share_of_atoms": 0.333}, {"formula": "Al", "share_of_atoms": 0.1}], "energy_above_that_mixture_meV_per_atom": 0}, "notes_on_the_results": {"notes": ["DFT reaches this structure both by itself and after a learned potential has taken the relaxation's first steps. No distortion of lower symmetry was looked for, except any that an order of spins or orbitals brings, so the crystal may be unstable against one.", "Through its 3 Te, Al shares corners with 6 Al (Al–Te–Al 98°). That count leaves out Si.", "The strongest bonds, judged by their lengths, form layers, and the shortest contact between those is Te–Te at 4.27 Å.", "No moments survive from a start with parallel spins.", "The band gap is indirect, from the zone-boundary point k = (0, 0, 1.5) to a point near k = (0, 0.48, 1.3). The least direct gap lies at the zone-boundary point k = (0, 0, 1.5). Here k is in the reciprocal axes of the conventional cell."]}, "run_times": {"relaxation_and_ground_state": ["The learned potential PET-MAD, first guess at the structure, which DFT may not use (6 atoms): 15 s on 4 vCPUs (AMD EPYC).", "r²SCAN+rVV10 single point, 3 runs (6 atoms): from 6 s (49 k-points) to 8 s (64 k-points, spin-polarised) on 4 vCPUs (AMD EPYC), summing to 22 s.", "r²SCAN+rVV10 relaxation, 3 runs (6 atoms): from 11 s (49 k-points, 6 steps) to 12 s (64 k-points, 7 steps) on 4 vCPUs (AMD EPYC), summing to 34 s.", "r²SCAN+rVV10 relaxation (6 atoms, 338 k-points, 5 steps): 10 s on 16 vCPUs (AMD EPYC).", "r²SCAN+rVV10 single point with band energies, 3 runs (6 atoms, 100 k-points): from 5 s (bands at 11 k-points) to 7 s (bands at 26 k-points) on 4 vCPUs (AMD EPYC), summing to 19 s.", "r²SCAN+rVV10+SOC single point with band energies (6 atoms, 49 k-points, bands at 10 k-points): 11 s on 4 vCPUs (AMD EPYC).", "Together these used 9.4 vCPU-minutes."]}}